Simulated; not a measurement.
{"formula": "Ba5Ti4MoO15", "space_group": "Cmmm", "property": "altermagnetism and spin splitting", "method": {"name": "r²SCAN+U (U = 1.4 eV on Ti and 2.7 eV on Mo)", "program": "dft", "known_error": "Its classing of a given order agreed with a second analysis for all 137 antiferromagnets in our tests, so it is as sure as the calculated order and structure."}, "notes": ["These values belong to the calculated collinear order, which may well not be the real one, and another order would have others.", "The remaining notes are on the crystal's structure and ground state.", "r²SCAN+U can choose the wrong magnetic order, or give one to a crystal that really has none."], "caution": "The crystal's structure or ground state is in some doubt; see the notes after the results.", "values": {"is_altermagnet": false, "largest_spin_moment_within_a_sphere_μB": 1.09}, "structure": {"cell": {"a": 5.692, "b": 28.443, "c": 3.992}, "sites": [["Ba", "2a", 0, 0, 0], ["Ba", "4i", 0, 0.2003, 0], ["Ba", "4i", 0, 0.398, 0], ["Ti", "4j", 0, 0.1006, 0.5], ["Ti", "4j", 0, 0.2996, 0.5], ["Mo", "2c", 0.5, 0, 0.5], ["O", "2b", 0.5, 0, 0], ["O", "4f", 0.25, 0.25, 0.5], ["O", "4i", 0, 0.1008, 0], ["O", "4i", 0, 0.2997, 0], ["O", "8q", 0.2445, 0.0514, 0.5], ["O", "8q", 0.2489, 0.3493, 0.5]], "relaxed_in": "r²SCAN+U (U = 1.4 eV on Ti and 2.7 eV on Mo)", "starting_structure": "a calculated one from the Materials Project"}, "ground_state": {"method": "r²SCAN+U", "program": "dft", "energy_above_hull_meV_per_atom": 5, "magnetic_order": "antiferromagnetic"}, "notes_on_the_results": {"notes": ["In the calculated order, spins are parallel out to 3.99 Å, and opposed in all of the Mo–Mo pairs at 5.69 Å and in all at 6.95 Å. The real crystal's pattern can be another.", "It isn't an altermagnet, since a translation takes one spin's atoms to the other's, which makes the two spins' bands the same at every k-point. None of the orders that were searched is one.", "The remaining notes are on the crystal's structure and ground state.", "The ground state's Fermi level lies about 0.9 eV above a gap of about 0.6 eV, with 4 electrons between them for every 50 atoms.", "The crystal comes out as a metal with its U, which suits insulators: a U favours moments, and an order of charges or orbitals that would open a gap can be missed."]}}